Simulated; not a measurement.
{"subject": "Diffusion of one Cu adatom on two layers of pseudomorphic Zn on Cu(111)", "series": ["Adatoms on two layers of pseudomorphic Zn on Cu(111), in which the adatom changes", "Cu adatoms on Cu(111), with a pseudomorphic cap beneath them, in which the cap changes"], "substrate": "The cell has Cu₄₈Zn₃₂ and one adatom, in 10.07 × 10.07 Å at 60°, and is 23.7 Å high. It was cut from the fcc crystal (a = 3.561 Å in r²SCAN+rVV10), with close-packed rows along x, and its lowest 32 atoms are held. The added element's arrangement is a chosen model, begun on the sites that continue the metal's own stacking, and wasn't compared with others, such as mixed, clustered or misfitted ones. The clean slab was relaxed in each semilocal method, also from one random shake, which found nothing lower by over 0.02 eV. No other reconstruction was tried, whatever the real face does.", "method": {"r²SCAN+rVV10": "Plane-wave PAW in the DFT code, with a cutoff of 450 eV (the middle of a smooth one), 3 × 3 k-points centred on Γ, Gaussian smearing of 0.15 eV extrapolated to zero, and a dipole correction. Sites and saddles were run without spin, unless a test of each found a lower magnetic state. Each site and saddle is converged to 0.03 eV/Å on DFT's own forces, and each saddle's DFT curvature along its path is negative or nearly zero, unless a doubt says otherwise. Forces had an SCF tolerance of 1e-6 eV an atom, which is looser than the default. Each energy had the default, and the program's search for lower electronic states.", "PBEsol": "Converged in the same way at its own lattice constant (+0.1%), with a cutoff of 420 eV. Its points began at r²SCAN+rVV10's, and it had no search of its own for other sites or paths.", "RPBE": "Converged in the same way at its own lattice constant (+3.2%), with a cutoff of 420 eV. Its points began at r²SCAN+rVV10's, and it had no search of its own for other sites or paths.", "search": "The learned potential PET-MAD-S v1.6.0 and then PET-OMAD-S v1.0.0, corrected to this case's 20 r²SCAN+rVV10 points, proposed the structures. From 6 unlike places it found 1 site and traced 2 paths between sites, and 2 exchanges with one surface atom, of which DFT followed the lowest if it came within about 0.6 eV of the hops. Every energy here is DFT's, but which sites a saddle joins, and the stability of each point in other directions, rest on that corrected potential. An exchange that DFT didn't follow can still end far below the adatom's lowest site.", "left_out": "The energies have no zero-point or thermal part, and no spin–orbit coupling. The cell is neutral, and the surface has no defects but those named."}, "known_errors": ["No measurement on a strained, capped, alloyed or partly covered metal was compared. Against 87 measured barriers on flat faces, mostly of metals, r²SCAN+rVV10's median error is 26% (0.08 eV), more often too high than too low, which misses our mark of 20%. Between cases that share an adatom or a substrate and differ by over 0.1 eV, it has the right order in 169 of 186 pairs, with a mean error of 47% of the mean difference. The measurements have errors too, and those of different laboratories sometimes differ severalfold. On the 67 that all three have, the median errors are 25% in r²SCAN+rVV10, 26% in PBEsol and 19% in RPBE.", "Against 26 measured adsorption energies of metal atoms, nearly all on metals, r²SCAN+rVV10's median error is 26% (0.53 eV; always guessing the measured median gives 15%), and it binds too strongly in 21. That misses our mark of 10%.", "A harder search from other starts, begun on another potential, was made for 24 random cases of this sort. It changed none of 31 barriers by over 0.03 eV, and 2 more had a value in only one of the searches. Rearranged structures are only met by chance, and it met one over 0.1 eV below the usual search's lowest in 1 of those cases. In one its lowest site was 1.6 eV (20%) higher.", "In 15 random cases on flat metals, two more layers with a finer k-mesh and more vacuum changed barriers by a mean of 0.01 eV (2% of their mean size) and at most 0.03 eV, and adsorption energies by a mean of 0.04 eV (1% or less of their mean size) and at most 0.14 eV. In 1 case the larger cell gave no barrier. In one more the two cells' lowest sites were unlike structures, 2.8 eV apart.", "In 11 random cases on flat metals, a wider cell changed barriers by a mean of 0.01 eV (3% of their mean size) and at most 0.07 eV, and adsorption energies by a mean of 0.04 eV (1% of their mean size) and at most 0.11 eV. In one more the two cells' lowest sites were unlike structures, 1.1 eV apart."], "meanings": "An adsorption energy is from the clean slab and the free atom, and is negative where the atom binds. A barrier for hopping is the highest saddle on the lowest route that was found from the adatom's lowest site to a copy of it, less that site's energy. A structure counts as rearranged, and not as a site, if an atom of the slab has left its place, or if the adatom lies over 2 Å below where it would touch the slab from above (by covalent radii).", "doubts": ["Some of these results are doubtful; see the notes after them."], "energies_eV": {"barrier for hopping, in the easiest direction": {"r²SCAN+rVV10": 0.037, "PBEsol": 0.039, "RPBE": 0.043}, "adsorption energy": {"r²SCAN+rVV10": -2.462, "PBEsol": -2.438, "RPBE": -1.69}}, "not_found": ["The adsorption energy in the rearranged structure isn't given in r²SCAN+rVV10, as a structure that it uses has a whole endless row of the surface slid along, which only so small a cell allows."], "agreement_between_methods": ["The barrier for hopping spans 0.006 eV among these 3 methods, or 15% of their mean size.", "The adsorption energy spans 0.772 eV among these 3 methods, or 35% of their mean size.", "They agree on the sign of each energy that more than one of them gives."], "rates_per_second": {"about": "At 25, 100, 250 and 400 °C, for crossing one copy of that saddle from the site that its barrier counts from, by transition-state theory with no tunnelling or recrossing. Every method takes r²SCAN+rVV10's prefactors, which treat the adatom alone, on a held slab, as a quantum harmonic oscillator. The prefactors haven't been checked against measurements, and an error of 0.1 eV in a barrier changes a rate 49-fold at 25 °C and 5.6-fold at 400 °C.", "hopping, in the easiest direction": {"prefactor": "2.4e12, 2.4e12, 2.4e12, 2.4e12 (from vibrations of 2.1, 3.4 and 5.6 THz at the site, and 3.1 and 5.6 THz across the saddle)", "note": "The barrier is under 3 kT from 25 °C in r²SCAN+rVV10, PBEsol and RPBE. The motion is then no longer by separate hops, and the rate is only a scale.", "r²SCAN+rVV10": "5.7e11, 7.6e11, 1.0e12, 1.3e12", "PBEsol": "5.2e11, 7.1e11, 1.0e12, 1.2e12", "RPBE": "4.5e11, 6.3e11, 9.2e11, 1.1e12", "fastest_over_slowest": "1.3, 1.2, 1.1, 1.1"}}, "routes_in_r²SCAN+rVV10": {"barrier for hopping, in the easiest direction": "Routes of this height span the whole plane. On the corrected potential one of them has 2 moves, of 1.3 and 1.3 Å, and advances by (1.3, -2.2) Å."}, "sites_and_saddles_in_r²SCAN+rVV10": {"lowest site": {"place": "a bridge", "nearest_neighbours_A": "2 Zn at 2.32, 1 Zn at 2.57, 1 Zn at 2.58", "height_over_the_clean_slab's_outermost_atom_A": 1.56, "most_displaced_atom_of_the_slab": "Zn, by 0.33 Å", "adatom's_Bader_charge_e": -0.02, "adatom's_Hirshfeld_moment_muB": 0.0, "change_in_the_work_function_eV": -0.47, "atoms_around_the_adatom_A": "Cu 0.00 0.00 0.00; Zn 0.68 1.19 -1.88; Zn -0.69 -1.18 -1.88; Zn 1.87 -1.08 -1.41; Zn -1.88 1.08 -1.39; Zn 3.16 1.10 -1.54; Zn 0.63 -3.29 -1.54; Zn -3.17 -1.09 -1.53; Zn -0.64 3.29 -1.53; Zn -1.91 -3.29 -1.54; Zn 1.90 3.30 -1.54; Zn -0.64 0.37 -4.04"}, "saddle of the hop": {"energy_over_the_lowest_site_eV": 0.037, "place": "0.3 Å from an hcp hollow (above an atom of the second layer)", "nearest_neighbours_A": "1 Zn at 2.31, 2 Zn at 2.39", "height_over_the_clean_slab's_outermost_atom_A": 1.58, "most_displaced_atom_of_the_slab": "Zn, by 0.36 Å", "adatom's_Bader_charge_e": -0.01, "adatom's_Hirshfeld_moment_muB": 0.0, "change_in_the_work_function_eV": -0.49, "adatom's_rough_share_of_the_motion_along_the_path": 0.7, "atoms_around_the_adatom_A": "Cu 0.00 0.00 0.00; Zn 0.00 -1.29 -1.92; Zn -1.30 1.05 -1.71; Zn 1.31 1.05 -1.71; Zn -2.50 -1.17 -1.44; Zn 2.50 -1.17 -1.44; Zn 0.00 3.20 -1.54; Zn -1.27 -3.38 -1.55; Zn 1.27 -3.38 -1.55; Zn 0.00 0.28 -4.04"}, "rearranged structure": {"energy_over_the_lowest_site_eV": -0.222, "nearest_neighbours_A": "2 Zn at 2.32, 2 Zn at 2.59", "height_over_the_clean_slab's_outermost_atom_A": 1.54, "most_displaced_atom_of_the_slab": "Zn, by 1.59 Å, with its neighbours 1 Cu at 2.32, 1 Zn at 2.46, 1 Zn at 2.50, 1 Zn at 2.51, 1 Zn at 2.59, 2 Zn at 2.60, 1 Zn at 2.62, 1 Zn at 2.66 Å", "adatom's_Bader_charge_e": -0.02, "adatom's_Hirshfeld_moment_muB": 0.0, "change_in_the_work_function_eV": -0.41, "atoms_around_the_adatom_A": "Cu 0.00 0.00 0.00; Zn -1.37 0.00 -1.87; Zn 1.38 0.00 -1.87; Zn 0.00 2.16 -1.42; Zn 0.01 -2.16 -1.43; Zn -2.53 2.20 -1.55; Zn -2.53 -2.20 -1.56; Zn 2.54 2.19 -1.55; Zn 2.54 -2.20 -1.56; Zn 0.01 0.73 -4.03; Zn -3.80 0.00 -1.55; Zn 3.81 0.00 -1.56"}}, "clean_surface": {"work_function_eV": {"r²SCAN+rVV10": 4.46, "PBEsol": 4.41, "RPBE": 4.07}, "top_layer's_d_band_centre_from_the_Fermi_level_eV": {"r²SCAN+rVV10": {"Zn": -7.56}}}, "free_atom": {"moment_muB": {"r²SCAN+rVV10": 1.0, "PBEsol": 1.0, "RPBE": 1.0}}, "notes_on_the_results": {"doubts": ["The search met a structure in which the atom has gone beneath the surface, or displaced or reacted with its atoms, and which is 0.22 eV lower in r²SCAN+rVV10. So any barriers are those of a metastable adatom, and the barrier to that structure, which wasn't calculated, may be lower."]}, "run_times": ["r²SCAN+rVV10 relaxation of a bulk metal in the DFT code (1 atoms): 8 s on 8 vCPUs (AMD EPYC).", "r²SCAN+rVV10 relaxation of a clean slab (80 atoms): 428 s on 16 vCPUs (AMD EPYC).", "search for sites and paths on the learned potential PET-MAD-S v1.6.0 (81 atoms): 246 s on 8 vCPUs (AMD EPYC).", "r²SCAN+rVV10 single points that steer the search in the DFT code, 4 runs (81 atoms): 104 to 201 s each on 16 vCPUs (AMD EPYC).", "search for sites and paths on the learned potential PET-OMAD-S v1.0.0, corrected to the DFT points so far, 4 runs (81 atoms): 78 to 279 s each on 8 vCPUs (AMD EPYC).", "r²SCAN+rVV10 points that settle a minimum, and its search for lower states, in the DFT code, 2 runs (81 atoms): 519 to 586 s each on 16 vCPUs (AMD EPYC).", "r²SCAN+rVV10 points that settle a saddle, and its search for lower states, in the DFT code, 2 runs (81 atoms): 595 to 666 s each on 16 vCPUs (AMD EPYC).", "r²SCAN+rVV10 single point of a clean slab, with the search for lower states, in the DFT code (80 atoms): 640 s on 16 vCPUs (Intel Xeon).", "r²SCAN+rVV10 states of a free atom in the DFT code (1 atoms): 31 s on 8 vCPUs (AMD EPYC).", "r²SCAN+rVV10 single points for the adatom's vibrations in the DFT code, 2 runs (81 atoms): 247 to 347 s each on 16 vCPUs (AMD EPYC).", "PBEsol relaxation of a bulk metal in the DFT code (1 atoms): 7 s on 8 vCPUs (AMD EPYC).", "PBEsol relaxation of a clean slab, 2 runs (80 atoms): 19 to 198 s each on 16 vCPUs (AMD EPYC).", "PBEsol single point of a clean slab, with the search for lower states, in the DFT code (80 atoms): 263 s on 16 vCPUs (AMD EPYC).", "PBEsol states of a free atom in the DFT code (1 atoms): 11 s on 8 vCPUs (AMD EPYC).", "PBEsol points that settle a minimum, and its search for lower states, in the DFT code (81 atoms): 372 s on 16 vCPUs (AMD EPYC).", "PBEsol points that settle a saddle, and its search for lower states, in the DFT code, 2 runs (81 atoms): 216 to 303 s each on 16 vCPUs (AMD EPYC).", "RPBE relaxation of a bulk metal in the DFT code (1 atoms): 6 s on 8 vCPUs (AMD EPYC).", "RPBE relaxation of a clean slab, 2 runs (80 atoms): 22 to 198 s each on 16 vCPUs (AMD EPYC).", "RPBE single point of a clean slab, with the search for lower states, in the DFT code (80 atoms): 338 s on 16 vCPUs (AMD EPYC).", "RPBE states of a free atom in the DFT code (1 atoms): 11 s on 8 vCPUs (AMD EPYC).", "RPBE points that settle a minimum, and its search for lower states, in the DFT code (81 atoms): 329 s on 16 vCPUs (AMD EPYC).", "RPBE points that settle a saddle, and its search for lower states, in the DFT code, 2 runs (81 atoms): 371 to 454 s each on 16 vCPUs (AMD EPYC)."]}